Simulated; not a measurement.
{"material": "amorphous SiO₂/largely crystalline HfO₂ with an oxide layer of 75% Sc and 25% C", "family": "dipole layers between amorphous silica and largely crystalline hafnia", "design": {"dopant": "Sc", "codopant": "C", "share": 25}, "added_cations_1e14_per_cm2": {"C": 1.81, "Sc": 5.44}, "method": "Learned potentials made this structure. NEP89 quenched the two films, and PET-MAD relaxed them, and then, with every mass set to 25 u, melted the middle of the stack at 5000 K, held it at 3200 K for 4.5 ps, cooled it to 1400 K in 9 ps and then to 100 K, and relaxed it. r²SCAN at 500 eV (PAW, Γ point, dipole correction) then relaxed it for up to 12 steps, towards 0.12 eV/Å. Atoms tagged 0 stayed where the potentials put them, and those tagged 2 moved as one body. The undoped stacks' and crystalline oxides' values were calculated beforehand in the DFT code, with the same PAW files. A threshold shift is the vacuum step of a blank, which is the same stack with a layer of HfO₂, less this stack's. In trials with C alone, no chain of bonds joined the silica to the hafnia in 12 of 16 cells. The shift of such a cell is that of two separate faces with the oxide between them, and not of a bonded gate stack. About half of the carbon was free CO₂.", "check_against_measurements": "This method missed its check: for six elements, differences between mean shifts were 0.32 V off, where 0.25 was allowed and predicting no change gives 0.44. That supports a large change's direction, and not its size. The other quantities are unchecked. No measured shift was compared for C. Measured with Sc alone, in other stacks: −0.05 V for a whole film of its oxide, with fixed charge taken out (Adachi et al., ECS Transactions 11(4), 157, 2007).", "limits": "There is no silicon channel, gate metal or fixed charge, and the layer was put at the interface by hand. The potentials have no explicit long-range electrostatics. PET-MAD's energies favour large dipoles more than r²SCAN's do, so it probably exaggerates differences between layers. The slab's free faces can set its gap. The melt's height is fixed by an assumed volume for each oxide, which the added thickness mostly repeats.", "note": "This is one small glass. Its step scatters from glass to glass by 0.6 to 1.2 V, depending on the layer, so only the mean of many is a prediction. A state's shares are as the DFT code divides it among the atoms, and another division would give other shares.", "zero_of_the_shifts": "The blank only adds HfO₂ to HfO₂, which should shift nothing, yet its vacuum step lies 0.26 ± 0.05 V from that of the stack with no layer, for an unknown cause. So the zero of these shifts is unsure by about that much, and those from the blank were mostly more negative than the measured ones. This layer's mean shift is negative from the blank and positive from the stack with no layer, so the calculation doesn't show which way it moves a threshold.", "threshold_shift_of_all_cells_V": {"mean": -0.112, "standard_error": 0.085, "cells": 128, "mean_from_the_stack_with_no_layer": 0.152}, "r2SCAN": {"vacuum_step_hafnia_less_silica_eV": -1.886, "slab_gap_eV": 3.837, "highest_filled_state_shares": {"Si": 0.02, "O": 0.94, "Hf": 0.01, "C": 0.0, "Sc": 0.03}, "lowest_empty_state_shares": {"Si": 0.0, "O": 0.38, "Hf": 0.61, "C": 0.0, "Sc": 0.0}, "threshold_shift_V": 1.265, "largest_force_left_eV_per_angstrom": 0.082, "dopants": {"C": {"effective_coordination_number": 2.89, "oxygen_bond_angstrom": 1.281, "share_of_its_oxygens_on_Si": 0.0, "share_of_its_oxygens_on_Hf": 0.67}, "Sc": {"effective_coordination_number": 4.26, "oxygen_bond_angstrom": 2.059, "share_of_its_oxygens_on_Si": 0.34, "share_of_its_oxygens_on_Hf": 0.69}}, "Si_O_Si_bridges": 41, "oxygens_on_one_Si": 14, "O_O_bonds": 0}, "structure_from_the_learned_potentials": {"cell_angstrom": [10.5, 10.5, 29.0], "elements": "Si O O Si Si O O O O Si O O O Si O Si O Si O O O O Si O Si Si Si Si O O Si O O O Si Si Si Si O O O O Si O O O Si O O O O O O O O Si O O O O O O O O O Si O Si O Si O Si O O O Hf O O Hf O Hf Hf Hf O O Hf Hf O Hf O O O Hf O Hf O O O O O Hf Hf O O Hf O Hf O O O O O O Hf Hf O O Hf O O O O O Hf O Hf O O O Hf O Hf O O O Hf Hf O O Hf O O O O C O O O Sc Sc Sc O O O C Sc O O O O O Sc Sc O O", "tags": "011110101110101011011100011100110011010010000101001111111101111000100001212211212121211222211211112122212211112111122122121122222212211212112121111111111111111111111", "positions_angstrom": [[6.169, 8.598, 8.416], [0.711, 2.686, 11.466], [9.65, 3.218, 9.46], [10.259, 10.01, 10.734], [8.2, 3.99, 13.399], [3.147, 6.063, 6.657], [2.606, 5.318, 11.259], [7.966, 6.501, 5.913], [5.624, 8.23, 9.881], [9.051, 9.505, 13.672], [9.265, 5.146, 13.826], [3.481, 0.656, 8.076], [8.784, 3.624, 11.902], [1.668, 5.991, 7.347], [9.042, 7.904, 13.602], [1.436, 3.488, 6.048], [1.264, 0.997, 13.477], [1.817, 2.092, 12.504], [7.749, 8.847, 8.607], [2.485, 8.772, 13.192], [5.099, 1.297, 10.073], [3.324, 8.011, 10.819], [9.06, 3.06, 6.393], [9.16, 4.525, 7.038], [2.323, 1.757, 8.264], [10.074, 3.674, 10.929], [5.324, 4.873, 12.271], [1.498, 6.159, 10.391], [2.502, 4.258, 5.035], [5.231, 5.897, 5.257], [8.804, 7.852, 9.361], [0.631, 6.857, 16.087], [0.892, 1.212, 8.786], [1.892, 6.64, 8.827], [4.901, 7.786, 11.248], [5.083, 4.708, 18.848], [6.396, 6.218, 6.401], [2.096, 8.664, 11.657], [6.425, 4.864, 7.338], [9.197, 1.808, 7.427], [6.68, 4.532, 13.079], [5.918, 7.503, 7.256], [6.14, 3.351, 6.761], [2.119, 2.193, 6.712], [5.834, 2.175, 7.831], [3.034, 2.808, 9.353], [3.899, 4.96, 5.684], [5.065, 8.551, 12.65], [10.445, 3.09, 5.453], [4.702, 3.563, 6.012], [2.37, 3.417, 13.268], [3.12, 1.601, 11.678], [0.994, 7.4, 11.375], [0.14, 5.216, 10.692], [5.368, 6.219, 11.409], [4.032, 2.393, 10.622], [4.826, 3.623, 11.348], [9.372, 0.72, 10.073], [7.493, 2.953, 5.878], [4.135, 5.18, 13.448], [8.45, 7.129, 10.758], [10.07, 8.814, 9.663], [3.077, 1.728, 15.649], [9.209, 6.753, 8.245], [0.376, 6.528, 6.426], [5.028, 0.92, 8.495], [9.698, 9.897, 12.228], [9.854, 1.72, 8.909], [5.696, 10.062, 7.995], [9.309, 6.097, 6.796], [1.32, 4.409, 7.408], [2.569, 4.96, 12.871], [7.31, 10.168, 22.148], [5.46, 1.174, 19.281], [2.057, 2.432, 23.913], [5.561, 3.804, 22.438], [0.201, 8.739, 17.971], [9.151, 8.58, 20.344], [3.812, 6.387, 23.541], [2.04, 8.726, 20.377], [2.06, 3.802, 22.44], [9.127, 9.826, 16.988], [9.06, 9.054, 22.44], [7.798, 8.452, 16.005], [5.563, 5.242, 23.964], [7.467, 2.145, 19.779], [8.94, 4.771, 18.616], [7.309, 7.642, 21.956], [0.312, 6.389, 23.541], [0.307, 7.641, 21.956], [9.06, 7.683, 23.914], [4.839, 6.109, 19.616], [4.075, 8.85, 14.421], [5.562, 10.492, 23.963], [0.408, 7.77, 19.719], [2.414, 9.581, 15.722], [7.687, 6.24, 18.948], [8.883, 3.633, 20.347], [2.057, 7.682, 23.916], [10.384, 0.936, 17.081], [2.059, 9.053, 22.442], [7.312, 6.388, 23.54], [3.805, 7.641, 21.957], [7.448, 9.309, 18.388], [0.31, 1.139, 23.538], [0.31, 10.166, 22.15], [9.239, 2.56, 16.477], [5.532, 8.818, 20.222], [2.009, 3.643, 20.345], [7.881, 0.911, 16.459], [0.306, 2.39, 21.954], [9.314, 4.703, 16.62], [3.694, 3.785, 18.596], [2.043, 7.972, 16.799], [7.362, 7.912, 19.819], [9.06, 10.492, 23.964], [3.804, 2.39, 21.955], [1.728, 4.669, 18.556], [0.312, 4.918, 22.151], [2.061, 10.491, 23.964], [2.239, 4.757, 16.527], [5.558, 2.433, 23.909], [0.071, 5.815, 19.313], [3.75, 7.762, 19.768], [2.063, 5.24, 23.965], [3.811, 1.139, 23.539], [9.058, 2.433, 23.91], [3.811, 4.917, 22.15], [5.558, 7.683, 23.912], [9.061, 3.804, 22.438], [2.164, 1.115, 19.54], [7.311, 1.14, 23.537], [3.81, 10.166, 22.15], [9.028, 1.01, 19.719], [5.741, 3.717, 20.037], [5.56, 9.054, 22.439], [3.691, 2.18, 19.872], [7.306, 2.393, 21.953], [5.978, 7.705, 14.949], [0.384, 5.052, 15.295], [9.062, 5.242, 23.964], [2.267, 6.754, 18.654], [7.311, 4.919, 22.148], [5.811, 9.55, 16.112], [4.193, 1.598, 15.106], [0.21, 3.348, 18.308], [7.848, 3.088, 18.06], [1.394, 9.958, 10.969], [1.204, 0.776, 15.389], [9.581, 6.673, 12.306], [6.78, 1.122, 14.815], [7.64, 10.291, 13.76], [1.433, 5.761, 13.64], [3.879, 8.832, 18.112], [6.579, 8.517, 15.688], [0.324, 1.939, 19.828], [0.318, 2.949, 15.337], [4.568, 0.514, 14.433], [5.414, 5.019, 17.294], [3.531, 7.162, 15.63], [9.924, 9.924, 15.039], [5.54, 9.94, 18.22], [4.084, 5.208, 15.83], [5.106, 2.505, 15.191], [8.076, 2.809, 14.531]]}, "structure_after_r2SCAN": {"cell_angstrom": [10.5, 10.5, 29.0], "elements": "Si O O Si Si O O O O Si O O O Si O Si O Si O O O O Si O Si Si Si Si O O Si O O O Si Si Si Si O O O O Si O O O Si O O O O O O O O Si O O O O O O O O O Si O Si O Si O Si O O O Hf O O Hf O Hf Hf Hf O O Hf Hf O Hf O O O Hf O Hf O O O O O Hf Hf O O Hf O Hf O O O O O O Hf Hf O O Hf O O O O O Hf O Hf O O O Hf O Hf O O O Hf Hf O O Hf O O O O C O O O Sc Sc Sc O O O C Sc O O O O O Sc Sc O O", "tags": "011110101110101011011100011100110011010010000101001111111101111000100001212211212121211222211211112122212211112111122122121122222212211212112121111111111111111111111", "positions_angstrom": [[6.169, 8.598, 8.416], [0.623, 2.817, 11.435], [9.651, 3.242, 9.387], [10.215, 10.027, 10.681], [8.068, 4.107, 13.212], [3.147, 6.063, 6.657], [2.53, 5.358, 11.194], [7.966, 6.501, 5.913], [5.628, 8.3, 9.886], [8.893, 9.573, 13.602], [9.162, 5.239, 13.613], [3.481, 0.656, 8.076], [8.628, 3.664, 11.741], [1.668, 5.991, 7.347], [8.815, 7.972, 13.647], [1.436, 3.488, 6.048], [1.14, 1.1, 13.401], [1.722, 2.2, 12.454], [7.749, 8.847, 8.607], [2.357, 8.832, 13.106], [5.054, 1.337, 10.075], [3.286, 8.166, 10.724], [9.06, 3.06, 6.393], [9.16, 4.525, 7.038], [2.323, 1.757, 8.264], [9.975, 3.763, 10.853], [5.193, 4.987, 12.202], [1.415, 6.196, 10.348], [2.502, 4.258, 5.035], [5.231, 5.897, 5.257], [8.811, 7.874, 9.331], [0.419, 7.01, 15.905], [0.892, 1.212, 8.786], [1.892, 6.64, 8.827], [4.83, 7.917, 11.214], [4.897, 5.056, 18.653], [6.396, 6.218, 6.401], [2.037, 8.752, 11.559], [6.425, 4.864, 7.338], [9.197, 1.808, 7.427], [6.567, 4.693, 12.972], [5.918, 7.503, 7.256], [6.14, 3.351, 6.761], [2.119, 2.193, 6.712], [5.834, 2.175, 7.831], [3.014, 2.85, 9.307], [3.899, 4.96, 5.684], [4.969, 8.708, 12.604], [10.445, 3.09, 5.453], [4.702, 3.563, 6.012], [2.265, 3.519, 13.246], [3.036, 1.703, 11.65], [0.963, 7.479, 11.283], [0.043, 5.3, 10.641], [5.217, 6.338, 11.367], [3.982, 2.448, 10.589], [4.746, 3.705, 11.303], [9.328, 0.758, 10.082], [7.493, 2.953, 5.878], [4.006, 5.292, 13.386], [8.44, 7.205, 10.742], [10.071, 8.861, 9.573], [2.926, 1.899, 15.615], [9.209, 6.753, 8.245], [0.376, 6.528, 6.426], [5.028, 0.92, 8.495], [9.657, 9.767, 12.161], [9.854, 1.72, 8.909], [5.696, 10.062, 7.995], [9.309, 6.097, 6.796], [1.32, 4.409, 7.408], [2.446, 5.046, 12.799], [7.04, 10.459, 21.881], [5.214, 1.505, 19.033], [1.786, 2.723, 23.646], [5.29, 4.094, 22.171], [-0.028, 8.975, 17.748], [8.864, 8.827, 20.077], [3.542, 6.678, 23.274], [1.77, 9.02, 20.113], [1.789, 4.093, 22.173], [8.878, 10.072, 16.86], [8.789, 9.345, 22.174], [7.594, 8.639, 15.896], [5.292, 5.533, 23.697], [7.206, 2.432, 19.531], [8.691, 5.045, 18.329], [7.038, 7.933, 21.689], [0.042, 6.68, 23.274], [0.037, 7.932, 21.689], [8.789, 7.974, 23.647], [4.722, 6.492, 19.383], [3.917, 9.028, 14.328], [5.291, 10.783, 23.696], [0.135, 8.028, 19.492], [2.2, 9.786, 15.557], [7.465, 6.527, 18.67], [8.618, 3.932, 20.081], [1.786, 7.973, 23.649], [10.126, 1.185, 16.975], [1.789, 9.344, 22.175], [7.041, 6.679, 23.273], [3.534, 7.932, 21.69], [7.165, 9.591, 18.18], [0.04, 1.43, 23.271], [0.039, 10.457, 21.883], [8.979, 2.768, 16.257], [5.265, 9.16, 19.987], [1.736, 3.922, 20.088], [7.629, 1.121, 16.264], [0.036, 2.681, 21.687], [9.061, 4.912, 16.346], [3.478, 4.191, 18.428], [1.78, 8.183, 16.598], [7.062, 8.164, 19.569], [8.789, 10.783, 23.697], [3.533, 2.681, 21.688], [1.479, 4.955, 18.319], [0.041, 5.209, 21.884], [1.79, 10.782, 23.698], [2.044, 4.939, 16.328], [5.287, 2.724, 23.642], [-0.183, 6.095, 19.027], [3.504, 8.08, 19.519], [1.792, 5.531, 23.698], [3.54, 1.43, 23.272], [8.787, 2.724, 23.643], [3.54, 5.208, 21.883], [5.287, 7.974, 23.645], [8.79, 4.095, 22.171], [1.94, 1.44, 19.232], [7.04, 1.431, 23.27], [3.539, 10.457, 21.884], [8.759, 1.286, 19.488], [5.517, 4.042, 19.833], [5.289, 9.345, 22.172], [3.444, 2.508, 19.604], [7.035, 2.684, 21.686], [5.771, 7.787, 14.922], [0.21, 5.193, 15.126], [8.791, 5.533, 23.697], [2.052, 7.012, 18.455], [7.04, 5.21, 21.881], [5.621, 9.762, 15.858], [4.01, 1.785, 14.993], [-0.041, 3.636, 18.059], [7.6, 3.345, 17.812], [1.34, 10.059, 10.907], [1.022, 0.986, 15.315], [9.561, 6.876, 12.302], [6.574, 1.242, 14.588], [7.52, 10.428, 13.573], [1.284, 5.884, 13.486], [3.66, 9.134, 17.871], [6.385, 8.667, 15.561], [0.063, 2.219, 19.533], [0.123, 3.107, 15.179], [4.331, 0.719, 14.268], [5.263, 5.284, 17.099], [3.305, 7.359, 15.507], [9.726, 10.092, 14.954], [5.289, 10.265, 17.972], [3.912, 5.437, 15.669], [4.936, 2.678, 15.052], [7.914, 2.929, 14.334]]}, "run_times": ["melt and quench of 2 cells with the learned potential PET-MAD, 64 runs (165 atoms): 2,082 to 5,912 s each on 4 vCPUs (AMD EPYC, Intel Xeon).", "r²SCAN relaxation, 128 runs (165 atoms): 123 to 1,053 s each on 16 vCPUs (AMD EPYC, Intel Xeon).", "HSE06 single point, 4 runs (165 atoms): 531 to 640 s each on 16 vCPUs (AMD EPYC, Intel Xeon)."]}